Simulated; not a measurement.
{"formula": "RuN2", "space_group": "Pnnm", "property": "orbital make-up of the electronic states", "method": {"name": "r²SCAN, with Löwdin's projections of the states", "program": "our DFT code", "known_error": "In our tests on 61 crystals, our DFT code and VASP agreed within 0.05 eV on a centre and 1 point on a share nine times in ten, but another choice of orbitals often changes a share by 10 to 60% of itself, and typically moves a centre by 0.1 eV, or by 0.3 for an early metal's d and 0.7 for a metal's p."}, "notes": ["Our DFT code projects the states on free atoms' orbitals, made orthogonal by Löwdin's method, and our own script averages over energy, so counts and shares are approximate.", "A shell's centre is the mean energy of the middle 80% of its filled states, over all its element's atoms, and its marks are the means around their 10% and 90% points. Its count includes its share of the bonds, so a formally empty shell has one too.", "What a shell has below the lowest energy that is counted, as in the 2s bands of N, O and F, is left out, so its count can be short.", "Energies are from the Fermi level, and states are counted down to −12 eV. A shell may have gaps between its marks, so its centre is a mean and needn't be a level. Weight in a distant band can pull a mark far out, and the centre too.", "Densities of states are of both spins, and are converged to about 5%, except beside narrow peaks and in dips. Those at the Fermi level are averaged over about 0.1 eV, so beside a steep edge they take in its tail.", "The rest of the states lies in shells that aren't named, such as most elements' outer s, or in no orbital, as between the atoms. Most metals' empty p shells aren't projected on, so their neighbours' counts and shares take in part of that weight."], "structure": {"cell": {"a": 4.065, "b": 4.889, "c": 2.71}, "sites": [["Ru", "2a", 0, 0, 0], ["N", "4g", 0.1218, 0.409, 0]], "relaxed_in": "r²SCAN", "starting_structure": "a calculated one from the Open Quantum Materials Database"}, "values": {"filled_shells": {"Ru 4d": {"electrons_per_atom": 6.5, "centre_eV": -2.28, "lower_mark_eV": -7.1, "upper_mark_eV": -0.4}, "N 2p": {"electrons_per_atom": 3.4, "centre_eV": -5.51, "lower_mark_eV": -8.4, "upper_mark_eV": -1.3}}, "states_at_the_fermi_level_per_eV_per_atom": 0.34, "mean_states_per_eV_per_atom_in_ranges_from_the_fermi_level": {"−1.5 to 0 eV": 0.9, "−0.3 to 0 eV": 0.51, "0 to 0.3 eV": 0.24, "0 to 1.5 eV": 0.28}, "shares_at_the_fermi_level_percent": {"Ru 4d": 63, "N 2p": 33, "the rest": 3}, "states_at_the_fermi_level_per_eV_per_atom_of_its_element": {"Ru 4d": 0.64, "N 2p": 0.17}}, "ground_state": {"method": "r²SCAN", "program": "our DFT code", "energy_above_hull_meV_per_atom": 270, "magnetic_order": "none"}, "notes_on_the_results": {"notes": ["Within 1.5 eV of the Fermi level the density of states, per eV and atom and averaged over about 0.1 eV, is highest (1.46) at −0.75 eV. It stays above half of that from −1.23 to −0.28 eV. Within 1.5 eV of the Fermi level it is lowest (0.19) at +0.65 eV."]}, "run_times": {"this_property": ["Our DFT code, r²SCAN single point with density of states (6 atoms, 819 k-points, 5,376-point k-mesh for the density of states): 11 s on 16 vCPUs (Intel Xeon)."]}}